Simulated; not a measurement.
{"formula": "VCoSn", "space_group": "F-43m", "property": "dielectric response", "method": {"name": "r²SCAN perturbation theory, at 0 K", "program": "dft", "known_error": "In our tests against measurements, in r²SCAN, electronic permittivities over 5, in transition metals' compounds, were typically 16% too high (12 crystals), and static ones over 40 were from 6 to 130% too high, the largest worst (8, mostly measured at room temperature)."}, "notes": ["In our tests on crystals that have gaps under 1.5 eV and no Pb or Bi, the electronic permittivity was up to 40% off.", "The indices and the reflectance, at normal incidence, hold well below the gap and above the vibrations, and the polarisability is by Clausius and Mossotti's relation.", "The listed frequencies are harmonic, at Γ and transverse, with each degenerate set given once. Stability away from Γ wasn't calculated.", "The static permittivity is for a cell that keeps its shape, so it leaves out any part from a piezoelectric strain.", "The values leave out spin–orbit coupling.", "The remaining notes are on the crystal's structure and ground state.", "r²SCAN puts the magnetic metals Cr, Fe and Co too low in energy beside many of their compounds, so one that has been made can seem unstable, most of all where that element is among its competing phases.", "In an intermetallic compound, boride, carbide or silicide of a transition metal, the gap in r²SCAN can be too wide as well as too narrow."], "caution": "Some of these results are doubtful; see the notes after them.", "values": {"static_permittivity": 44.4, "electronic_permittivity": 27.5, "ionic_permittivity": 16.8, "refractive_index": 5.25, "principal_refractive_indices": [5.247, 5.247, 5.247], "birefringence": 0.0, "reflectance_below_the_gap": 0.462, "electronic_polarisability_Å3_per_formula_unit": 10.3, "static_permittivity_tensor": [[44.4, 0, 0], [0, 44.4, 0], [0, 0, 44.4]], "electronic_permittivity_tensor": [[27.5, 0, 0], [0, 27.5, 0], [0, 0, 27.5]], "born_charges_e": [{"site": "V", "mean": 4.47}, {"site": "Co", "mean": -6.26}, {"site": "Sn", "mean": 1.8}], "infrared_active_frequencies_cm-1": [227, 266], "permittivity_that_each_adds": [3.77, 13.1], "other_optical_frequencies_cm-1": [], "highest_polar_longitudinal_frequency_cm-1": 330}, "structure": {"cell": {"a": 5.762}, "sites": [["V", "4a", 0, 0, 0], ["Co", "4c", 0.25, 0.25, 0.25], ["Sn", "4b", 0.5, 0.5, 0.5]], "relaxed_in": "r²SCAN", "starting_structure": "a calculated one from the Alexandria database"}, "ground_state": {"method": "r²SCAN", "program": "dft", "energy_above_hull_meV_per_atom": 11, "magnetic_order": "none"}, "notes_on_the_results": {"notes": ["The k-mesh may be coarse for the vibrations. It wasn't refined further, since a small error in their forces would change the static permittivity by under 4%.", "The least direct gap is only 1.38 eV in r²SCAN, whose gaps are usually too narrow, so the electronic permittivity and the figures that grow with it may be too large. In our tests r²SCAN's ε∞ was 7% above measurement in GaAs, but 29% in Cu₂O, whose band edge has d states.", "Of the 16.8 that the ions add to the mean permittivity, 13.1 comes from the vibration at 266 cm⁻¹ (kinetic energy 74% Co and 18% Sn) and 3.77 from that at 227 cm⁻¹ (70% V and 30% Sn). The polar vibrations' mean frequency, weighted by what each adds and taken over inverse squares, is 255 cm⁻¹.", "The lowest optical vibration's kinetic energy is 70% V and 30% Sn, and the highest one's 74% Co and 18% Sn."]}, "run_times": {"this_property": ["r²SCAN DFPT Γ-point phonons, permittivity and Born charges with their ground state (3 atoms, 8×8×8 k-mesh, further k-points of its own for the field's response): 20 s on 4 vCPUs (AMD EPYC)."]}}